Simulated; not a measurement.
{"material": "amorphous Ta₅₄Hf₄₆ oxide", "family": "amorphous high-κ oxides", "design": {"base": "Hf", "second": "Ta", "second_percent": 54, "third": null, "third_percent": 0, "fourth": null, "fourth_percent": 0, "nitrogen": 0}, "nominal_atomic_percent": {"Hf": 14.07, "O": 69.42, "Ta": 16.51}, "method": "One cell of this glass, which learned potentials quenched from the melt and DFT then relaxed. One cell's values scatter about the glass's. Springs kept the hot anions from pairing. So fast a quench leaves more disorder than a real glass has, and the composition may really crystallise or unmix. VASP then calculated the cells in r²SCAN+rVV10 at one k-point, without spin. A cell counts as relaxed if no force is over 0.15 eV/Å. A learned potential proposes how the ions follow a strain or a field, and directions in which it slides are pinned. That can leave one cell's modulus a fifth too high. The moduli are Voigt's averages, an upper bound. Neighbours are counted within 1.32 times the cation's usual distance to its three nearest anions, and their means are over the cations. The mean bond length averages each kind of bond's median. The formation energy is from the elements' crystals and molecules, whose runs had their own cutoff and k-meshes, with no correction. The electrons' responses are plain r²SCAN's. The spectrum is of independent electrons on a finer mesh, with the empty bands raised by HSE06's shift. Tauc's line is fitted where α is 30,000 to 200,000 per cm, and no gap is given where it ends well below the cells' lowest transitions. The index is at 633 nm, from ε∞ in a finite field, with that spectrum's dispersion.", "check_against_measurements": {"summary": "Against measurements on dense films and bulk glasses of oxides and oxynitrides, this method's mean error, and its root-mean-square error in a change, were: density 1% low and 5% (45 cases); Young's modulus 18% low and 21% (29 cases); index 1% high and 3% (34 cases); dielectric constant κ 3% low and 37% (76 cases); Tauc gap 13% low and 23% (31 cases, and 1 with no value). Over amorphous materials of all sorts, they were 1% high and 2% for 50 bond lengths, and 1% high and 13% for 53 coordination numbers. No formation energy or thermal conductivity was compared.", "properties": {"density": {"bar": "met", "least_change_taken_as_resolved": "12%"}, "Young's modulus": {"bar": "missed, with an error in a change of 21% (23% among films), against a bar of 11% and 64% for predicting no change", "least_change_taken_as_resolved": "26%"}, "refractive index": {"bar": "missed, with an error in a change of 4.1% among films, against a bar of 3.5% and 19% for predicting no change", "least_change_taken_as_resolved": "7%"}, "dielectric constant κ": {"bar": "missed, with an error in a change of 37% (45% among films), against a bar of 15% and 90% for predicting no change", "least_change_taken_as_resolved": "57%"}, "Tauc gap": {"bar": "missed, with an error in a change of 23%, against a bar of 9% and 39% for predicting no change", "least_change_taken_as_resolved": "26%"}, "mean bond length": {"bar": "missed, with an error in a change of 2.7% among films, against a bar of 2% and 22% for predicting no change", "least_change_taken_as_resolved": "4%"}, "mean coordination number": {"bar": "missed, with an error in a change of 13% (15% among films), against a bar of 10% and 69% for predicting no change", "least_change_taken_as_resolved": "17%"}}}, "atoms_in_the_cell": {"Hf": 14, "O": 68, "Ta": 16}, "density_g_per_cm3": 8.211, "youngs_modulus_gpa": 103.113, "mean_coordination": 5.8, "mean_bond_length_angstrom": 2.019, "formation_energy_ev_per_atom": -3.312, "bulk_modulus_gpa": 73.344, "shear_modulus_gpa": 40.734, "failures": [], "structure_from_the_learned_potential": {"cubic_cell_side_angstrom": 11.029, "positions_angstrom": {"Hf": [[6.925, 4.749, 1.197], [4.542, 3.476, 5.814], [0.779, 0.189, 0.686], [10.961, 8.606, 9.426], [5.522, 5.598, 8.998], [8.485, 7.147, 6.955], [7.672, 7.954, 10.098], [4.546, 2.083, 2.415], [2.127, 8.147, 2.323], [2.21, 9.737, 7.454], [8.222, 9.999, 5.441], [7.215, 3.212, 4.008], [3.848, 5.513, 0.806], [5.721, 10.038, 7.571]], "O": [[8.614, 10.484, 3.327], [1.679, 10.814, 5.774], [9.529, 8.148, 0.04], [0.022, 0.308, 2.53], [10.362, 1.926, 0.232], [7.175, 0.383, 6.771], [0.945, 8.016, 4.025], [6.936, 8.016, 2.987], [1.958, 9.82, 1.328], [4.909, 0.482, 8.891], [7.687, 4.977, 3.074], [0.498, 6.583, 9.483], [9.027, 2.428, 8.556], [7.15, 8.799, 6.775], [6.808, 9.761, 9.289], [5.914, 3.114, 7.379], [0.347, 9.28, 7.647], [3.654, 3.746, 1.815], [4.553, 9.852, 10.84], [2.686, 6.021, 2.575], [5.739, 4.578, 4.619], [5.461, 5.892, 2.098], [4.302, 10.429, 6.059], [9.083, 8.197, 8.622], [1.952, 1.77, 0.051], [6.405, 9.95, 4.479], [8.025, 3.597, 10.944], [3.529, 6.167, 9.625], [3.066, 5.003, 5.069], [4.73, 5.417, 7.155], [3.278, 0.581, 3.579], [5.452, 4.642, 10.759], [4.256, 8.783, 8.174], [0.573, 3.756, 9.407], [8.872, 2.313, 3.201], [3.713, 8.829, 3.497], [3.443, 7.546, 0.797], [7.038, 1.378, 9.369], [3.164, 2.909, 4.01], [5.524, 10.949, 2.429], [6.313, 2.929, 2.139], [5.637, 7.357, 10.037], [10.785, 10.364, 10.351], [1.027, 3.355, 2.182], [9.632, 0.363, 5.524], [4.881, 7.064, 4.97], [0.541, 5.285, 4.114], [3.346, 3.29, 9.087], [10.204, 6.292, 6.345], [7.53, 6.391, 5.353], [2.084, 8.784, 9.507], [2.325, 0.439, 8.628], [9.363, 8.399, 5.331], [7.354, 6.275, 8.506], [8.126, 2.898, 5.812], [0.516, 2.148, 4.622], [7.043, 9.358, 0.629], [5.522, 2.069, 4.508], [2.025, 4.809, 0.106], [0.61, 7.272, 1.271], [7.639, 0.776, 0.6], [4.7, 1.41, 0.275], [2.104, 5.609, 7.358], [9.537, 6.89, 2.981], [3.066, 2.211, 6.462], [10.317, 4.829, 0.714], [7.948, 6.348, 0.464], [2.55, 8.075, 6.282]], "Ta": [[3.828, 8.339, 10.097], [9.913, 6.645, 1.159], [0.581, 3.485, 0.299], [10.6, 6.926, 4.59], [2.07, 4.445, 3.348], [7.085, 9.795, 2.463], [8.597, 1.994, 10.426], [6.324, 6.376, 3.953], [4.525, 10.27, 4.194], [3.381, 1.578, 9.661], [1.716, 5.266, 9.139], [3.434, 6.483, 6.178], [7.523, 2.14, 7.394], [6.093, 0.081, 10.59], [10.076, 1.119, 3.87], [2.179, 1.389, 5.074]]}}, "structure_relaxed_by_dft": {"cubic_cell_side_angstrom": 10.944, "positions_angstrom": {"Hf": [[6.897, 4.59, 1.151], [4.365, 3.687, 5.625], [0.841, 0.251, 0.81], [10.79, 8.487, 9.544], [5.526, 5.183, 8.818], [8.42, 7.107, 6.905], [7.471, 7.768, 10.011], [4.548, 2.087, 2.441], [2.071, 8.099, 2.156], [1.814, 9.724, 7.365], [8.169, 10.039, 5.405], [7.19, 3.26, 4.042], [3.883, 5.467, 0.746], [5.617, 9.862, 7.421]], "O": [[8.636, 10.56, 3.344], [1.442, 10.8, 5.679], [9.219, 8.194, 0.136], [0.209, 0.379, 2.711], [10.33, 1.888, 0.429], [6.992, 0.391, 6.761], [0.934, 8.03, 3.866], [7.003, 8.09, 2.922], [2.121, 9.85, 1.295], [4.862, 0.431, 8.714], [7.665, 4.975, 2.997], [0.434, 6.458, 9.387], [9.082, 2.151, 8.642], [7.125, 8.749, 6.636], [6.606, 9.477, 9.141], [6.227, 3.33, 8.045], [0.007, 9.394, 7.773], [3.702, 3.754, 1.856], [4.349, 9.67, 10.462], [2.566, 6.017, 2.424], [5.763, 4.657, 4.58], [5.47, 5.896, 2.05], [4.18, 10.25, 5.936], [8.989, 8.011, 8.646], [1.987, 1.779, 0.036], [6.388, 10.016, 4.346], [8.006, 3.319, 10.934], [3.528, 5.924, 9.458], [3.115, 5.243, 4.969], [4.671, 5.238, 7.01], [3.263, 0.621, 3.578], [5.412, 4.436, 10.717], [4.379, 8.13, 7.789], [0.531, 3.66, 9.326], [8.93, 2.446, 3.294], [3.7, 8.693, 3.315], [3.292, 7.448, 0.595], [7.091, 1.052, 9.418], [3.102, 2.999, 4.068], [5.427, 10.902, 2.335], [6.356, 2.838, 2.155], [5.535, 7.028, 10.079], [10.695, 10.274, 10.468], [1.084, 3.322, 2.198], [9.508, 0.542, 5.631], [4.97, 7.171, 4.979], [0.474, 5.298, 4.104], [3.332, 3.263, 8.953], [10.19, 6.334, 6.345], [7.657, 6.403, 5.164], [2.047, 8.568, 9.183], [2.227, 0.421, 8.535], [9.376, 8.474, 5.31], [7.203, 6.211, 8.341], [7.919, 2.938, 5.926], [0.586, 2.316, 4.757], [6.706, 9.188, 0.595], [5.454, 2.165, 4.451], [2.028, 4.757, 0.062], [0.508, 7.467, 0.964], [7.595, 0.489, 0.81], [4.676, 1.326, 0.198], [2.138, 5.682, 7.257], [9.477, 6.921, 2.953], [3.227, 2.152, 6.449], [10.282, 4.828, 0.772], [7.956, 6.133, 0.355], [2.307, 8.111, 6.161]], "Ta": [[3.805, 8.04, 9.784], [9.768, 6.639, 1.145], [0.598, 3.481, 0.322], [10.513, 7.002, 4.581], [2.006, 4.519, 3.367], [7.115, 9.919, 2.362], [8.609, 1.697, 10.507], [6.358, 6.452, 3.829], [4.472, 10.13, 4.075], [3.363, 1.541, 9.522], [1.68, 5.164, 8.99], [3.51, 6.73, 6.24], [7.529, 2.091, 7.542], [5.946, 10.833, 10.519], [10.099, 1.232, 3.985], [2.216, 1.412, 5.096]]}}, "run_times": ["melt and quench on the learned potential PET-MAD-S 1.6, 5 runs (98 to 102 atoms): 3,656 to 4,637 s each on 4 vCPUs (Intel Xeon).", "r²SCAN+rVV10 relaxation in VASP, 6 runs (98 to 102 atoms): 381 to 978 s each on 16 vCPUs (AMD EPYC, Intel Xeon).", "r²SCAN response to a field in VASP, 4 runs (98 atoms): 1,253 to 2,201 s each on 16 vCPUs (AMD EPYC, Intel Xeon).", "r²SCAN+rVV10 force constants in VASP, 4 runs (98 atoms): 542 to 942 s each on 16 vCPUs (AMD EPYC, Intel Xeon).", "r²SCAN+rVV10 elastic constants in VASP, 6 runs (98 to 102 atoms): 823 to 1,348 s each on 16 vCPUs (AMD EPYC, Intel Xeon).", "HSE06 levels in VASP, 4 runs (98 atoms): 168 to 307 s each on 16 vCPUs (AMD EPYC, Intel Xeon).", "r²SCAN optical spectrum in VASP, 4 runs (98 atoms): 431 to 757 s each on 16 vCPUs (AMD EPYC, Intel Xeon).", "melt and quench on the learned potential PET-MAD-S 1.6 (with VASP's single points, to correct its pressure) (98 atoms): 11,894 s on 4 vCPUs (AMD EPYC)."]}